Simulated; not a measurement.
{"formula": "CaZnOS", "space_group": "Cmc2_1", "property": "phonon spectrum", "method": {"name": "harmonic phonons by finite displacements in r²SCAN", "program": "The DFT code for the forces and phonopy 4.13 for the interpolation, with our own scripts for the force constants and sums", "known_error": "In our tests of r²SCAN on insulators without moments, the highest optical frequency at Γ, without any longitudinal shift, was typically 1.3% from the measured one (91 crystals) and the entropy at 298 K 1.2% (62), with nine in ten within about 6 and 4%, but one soft polar mode was 30% too low."}, "notes": ["The force constants are from frozen waves at 6 distinct wavevectors, on a superlattice that is at least 7 Å across.", "The LO–TO splitting is from Born charges and ε∞ found by perturbation theory with r²SCAN.", "The optical frequencies at Γ are without the shift of the longitudinal modes.", "On a superlattice under 10 Å across the displacements may be off by 5% or more, since it has few of the long waves on which they rest.", "The sums over the modes are given whether or not the crystal survives to each temperature, and leave out anharmonicity and thermal expansion.", "An instability between the calculated wavevectors could be missed, as could a weak one to a uniform strain.", "The Debye temperature is that of a Debye spectrum with the same mean frequency, and can lie far from the usual one, which rests on the sound waves.", "The dispersion's lines are in the reciprocal axes of the conventional cell, and run from Γ up to the wave that doubles the primitive cell. A point with * is interpolated, which is least sure for the lowest branches, and can make a real mode imaginary. At ζ = 0 the longitudinal modes have their shift for that direction. On a superlattice under 10 Å across, a low mode with * can be off by half or more, as one was in our test of HfVGe.", "Wavevectors q are in the reciprocal axes of the conventional cell. After ≡ comes the shortest equivalent one.", "The remaining notes are on the crystal's structure and ground state.", "The gap in r²SCAN is typically 20 to 30% too narrow, by our tests."], "structure": {"cell": {"a": 3.75, "b": 13.137, "c": 5.711}, "sites": [["Ca", "4a", 0, 0.1581, 0], ["Zn", "4a", 0, 0.4357, 0.0911], ["O", "4a", 0, 0.4348, 0.4376], ["S", "4a", 0, 0.1671, 0.495]], "relaxed_in": "r²SCAN", "starting_structure": "a calculated one from the Open Quantum Materials Database"}, "values": {"has_imaginary_modes": false, "highest_frequency_cm-1": 613, "optical_frequencies_at_gamma_cm-1": [81, 100, 126, 127, 153, 165, 186, 214, 225, 235, 245, 247, 250, 274, 274, 364, 372, 390, 436, 540, 558], "highest_longitudinal_frequency_at_gamma_cm-1": 613, "frequencies_at_zone_boundary_cm-1": {"q = (1, 0, 0) ≡ (0, 1, 0)": [68, 73, 80, 85, 118, 131, 146, 148, 150, 165, 182, 236, 240, 242, 255, 259, 276, 307, 364, 375, 402, 450, 548, 612], "q = (0, 0, 1/2)": [71, 71, 72, 72, 119, 119, 145, 145, 191, 191, 212, 212, 240, 240, 270, 270, 282, 282, 368, 368, 436, 436, 563, 563], "q = (1, 0, 1/2) ≡ (0, 1, 1/2)": [83, 83, 101, 101, 130, 130, 139, 139, 180, 180, 227, 227, 239, 239, 242, 242, 291, 291, 369, 369, 435, 435, 576, 576], "q = (1/2, 1/2, 0)": [92, 98, 106, 116, 125, 150, 158, 164, 167, 193, 219, 225, 261, 264, 268, 289, 301, 313, 379, 396, 415, 424, 534, 542], "q = (1/2, 1/2, 1/2)": [106, 106, 113, 113, 146, 146, 161, 161, 193, 193, 230, 230, 254, 254, 287, 287, 304, 304, 402, 402, 405, 405, 540, 540]}, "dispersion_cm-1": {"(ζ, 0, 0)": {"ζ = 0": [0, 0, 0, 81, 100, 126, 127, 153, 165, 186, 214, 225, 245, 247, 250, 274, 274, 291, 364, 390, 436, 466, 540, 558], "ζ = 1/4*": [68, 72, 102, 110, 118, 131, 159, 163, 181, 189, 204, 220, 236, 249, 266, 270, 279, 310, 378, 383, 426, 454, 536, 548], "ζ = 1/2*": [95, 98, 101, 117, 125, 149, 157, 164, 171, 194, 219, 225, 258, 267, 267, 290, 301, 313, 378, 396, 415, 424, 534, 542], "ζ = 3/4*": [73, 78, 92, 104, 129, 132, 149, 166, 187, 191, 223, 230, 244, 246, 267, 268, 284, 290, 382, 388, 416, 433, 540, 568], "ζ = 1": [68, 73, 80, 85, 118, 131, 146, 148, 150, 165, 182, 236, 240, 242, 255, 259, 276, 307, 364, 375, 402, 450, 548, 612]}, "(0, ζ, 0)": {"ζ = 0": [0, 0, 0, 81, 100, 127, 128, 153, 165, 189, 214, 235, 235, 245, 247, 272, 274, 305, 364, 372, 390, 457, 540, 613], "ζ = 1/4*": [20, 22, 37, 88, 99, 123, 127, 152, 168, 187, 208, 236, 236, 244, 249, 270, 274, 306, 364, 373, 391, 456, 541, 613], "ζ = 1/2*": [39, 42, 72, 96, 103, 114, 128, 150, 173, 180, 194, 236, 238, 244, 252, 265, 274, 306, 364, 374, 396, 454, 544, 612], "ζ = 3/4*": [57, 61, 89, 94, 105, 128, 130, 148, 167, 174, 182, 236, 239, 243, 254, 261, 276, 307, 364, 375, 400, 451, 547, 612], "ζ = 1": [68, 73, 80, 85, 118, 131, 146, 148, 150, 165, 182, 236, 240, 242, 255, 259, 276, 307, 364, 375, 402, 450, 548, 612]}, "(0, 0, ζ)": {"ζ = 0": [0, 0, 0, 81, 100, 126, 127, 153, 165, 186, 215, 225, 235, 245, 250, 256, 274, 318, 364, 372, 436, 446, 558, 570], "ζ = 1/8*": [21, 22, 46, 82, 97, 129, 129, 152, 162, 187, 216, 226, 236, 244, 251, 258, 274, 315, 364, 372, 436, 444, 558, 569], "ζ = 1/4*": [40, 43, 76, 91, 92, 131, 134, 151, 159, 191, 217, 224, 237, 243, 253, 264, 274, 308, 365, 371, 436, 441, 559, 568], "ζ = 3/8*": [57, 60, 78, 82, 111, 126, 140, 148, 169, 199, 215, 215, 238, 241, 261, 269, 276, 296, 366, 369, 435, 438, 561, 566], "ζ = 1/2": [71, 71, 72, 72, 119, 119, 145, 145, 191, 191, 212, 212, 240, 240, 270, 270, 282, 282, 368, 368, 436, 436, 563, 563]}}, "density_of_states": {"bin_width_cm-1": 40, "percent_of_modes": [0, 3, 14, 14, 11, 10, 16, 8, 0, 8, 7, 1, 0, 6, 2, 0]}, "mean_frequency_cm-1": 254, "mean_frequency_by_element_cm-1": {"Ca": 202, "Zn": 167, "O": 413, "S": 234}, "debye_temperature_of_the_mean_frequency_K": 487, "widest_gap_cm-1": 68, "branch_groups": [{"branches": 18, "range_cm-1": [0, 318], "kinetic_energy_percent": {"S": 32, "Zn": 31, "Ca": 31}}, {"branches": 4, "range_cm-1": [364, 466], "kinetic_energy_percent": {"O": 83}}, {"branches": 2, "range_cm-1": [534, 613], "kinetic_energy_percent": {"O": 90}}], "zero_point_energy_meV_per_atom": 47.2, "vibrational_free_energy_meV_per_atom": {"50 K": 47, "100 K": 45, "200 K": 32, "298 K": 10, "600 K": -97, "1000 K": -298}, "vibrational_entropy_J_per_K_mol_atoms": {"50 K": 1.8, "100 K": 6.9, "200 K": 17.4, "298 K": 25.5, "600 K": 41.6, "1000 K": 54.0}, "isochoric_heat_capacity_J_per_K_mol_atoms": {"50 K": 4.2, "100 K": 11.2, "200 K": 18.7, "298 K": 21.6, "600 K": 24.0, "1000 K": 24.6}, "isochoric_specific_heat_at_298_K_J_per_g_K": 0.562, "mean_on_site_force_constant_N_per_m": {"Ca": 112, "Zn": 147, "O": 177, "S": 112}, "rms_displacement_along_one_axis_at_298_K_Å": {"Ca": 0.091, "Zn": 0.093, "O": 0.089, "S": 0.088}, "rms_displacement_along_one_axis_at_0_K_Å": {"Ca": 0.05, "Zn": 0.045, "O": 0.057, "S": 0.051}, "rms_displacement_by_axis_at_298_K_Å": {"Ca": {"a": 0.085, "b": 0.098, "c": 0.09}, "Zn": {"a": 0.096, "b": 0.09, "c": 0.092}, "O": {"a": 0.092, "b": 0.086, "c": 0.089}, "S": {"a": 0.084, "b": 0.093, "c": 0.087}}}, "ground_state": {"method": "r²SCAN", "program": "dft", "energy_above_hull_meV_per_atom": 24, "magnetic_order": "none"}, "notes_on_the_results": {"notes": ["The zone's boundary is listed only where a wave doubles the cell. The softest mode there has 63% of its kinetic energy on Zn, 14% on Ca, 12% on O and 11% on S, and moves the atoms mostly along c. Zn moves furthest.", "The remaining notes are on the crystal's structure and ground state.", "Another structure of this formula, one from the Materials Project in space group P6_3mc, lies 19 meV per atom below the crystal."]}, "run_times": {"this_property": ["r²SCAN single point, 65 runs: from 12 s (8 atoms, 128 k-points) to 37 s (16 atoms, 64 k-points) on 4 vCPUs, summing to 26 min.", "r²SCAN DFPT permittivity and Born charges with their ground state (8 atoms, 72 k-points, further k-points of its own for the field's response): 43 s on 4 vCPUs (AMD EPYC).", "phonopy, phonon spectrum and thermal properties from given force constants (8 atoms): 2 s on 4 vCPUs (AMD EPYC).", "phonopy, phonon density of states from given force constants (8 atoms): 2 s on 4 vCPUs (AMD EPYC).", "phonopy, phonon dispersion from given force constants (8 atoms): 1 s on 4 vCPUs (AMD EPYC).", "Together these used 1.8 vCPU-hours."]}}